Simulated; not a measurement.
{"formula": "EuYbI4", "space_group": "P2/m", "property": "Bader charges", "method": {"name": "r²SCAN+rVV10, with Bader's analysis of the density", "program": "our DFT code", "known_error": "In our tests on over 100 crystals, our DFT code's and VASP's mean charges of an element differed by 0.01 e in the median, and by about 0.3 e at most, in perchlorates, where our DFT code's match a calculation with all the electrons."}, "notes": ["A Bader charge is not an oxidation state: in a salt it's usually smaller, and in an alloy it also counts how the atoms share the space.", "Our own script averages the atoms' charges, and gives any maximum of the density on a bond between two like atoms of a non-metal or metalloid to those atoms.", "The values leave out spin–orbit coupling.", "The remaining notes are on the crystal's structure and ground state.", "r²SCAN can make the volume of a compound of divalent Eu 5% too small. r²SCAN binds trivalent Yb too weakly, by about 0.6 eV for each Yb atom beyond its usual error, and divalent YbCl₂ by 0.4, in our tests against measurement.", "r²SCAN puts europium's and ytterbium's filled 4f states too high, so the real gap may be much wider than r²SCAN's.", "The ground state's two gaps alone don't show whether spin–orbit coupling has inverted the bands.", "With spin–orbit coupling a gap in r²SCAN+rVV10 is usually too narrow, unless the bands are inverted, so it needn't be nearer the real one than the gap without.", "r²SCAN+rVV10 can choose the wrong magnetic order, or give one to a crystal that really has none."], "caution": "The crystal's structure or ground state is in some doubt; see the notes after the results.", "values": {"mean_charges_e": {"Eu": 1.45, "Yb": 1.49, "I": -0.73}, "mean_basin_volumes_Å3": {"Eu": 21.9, "Yb": 18.1, "I": 51.4}}, "structure": {"cell": {"a": 6.988, "b": 4.508, "c": 7.852, "beta": 90.2}, "sites": [["Eu", "1a", 0, 0, 0], ["Yb", "1f", 0, 0.5, 0.5], ["I", "2m", 0.2543, 0, 0.3437], ["I", "2n", 0.2618, 0.5, 0.8225]], "relaxed_in": "r²SCAN+rVV10", "starting_structure": "a calculated one from the Open Quantum Materials Database"}, "ground_state": {"method": "r²SCAN+rVV10", "program": "our DFT code", "energy_above_hull_meV_per_atom": 8, "magnetic_order": "ferromagnetic", "kind_of_order_is_decided_in_this_method": false}, "notes_on_the_results": {"notes": ["The remaining notes are on the crystal's structure and ground state.", "The magnetic order is undecided, since the lowest states are too close to rank with confidence.", "The gap depends on the order: in r²SCAN+rVV10 and on the same k-points, another state, with opposed spins and no net moment, has a gap that is 0.05 eV wider."]}, "run_times": {"this_property": ["Our DFT code, r²SCAN+rVV10 single point with Bader charges (6 atoms, 168 k-points, spin-polarised): 46 s on 16 vCPUs (Intel Xeon)."]}}